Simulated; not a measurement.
{"formula": "MoNiP", "space_group": "P-62m", "property": "plasma frequency and Fermi velocity", "method": {"name": "r²SCAN", "program": "The DFT code and BoltzTraP2 26.3.1", "known_error": "In our tests on 28 metals, its plasma frequencies missed the measured ones by 13% in the median and were mostly too high, most of all in the magnets Fe and FeSn, at 1.7 and 2.6 times the measured."}, "notes": ["BoltzTraP2 interpolated the bands from 190 irreducible k-points. The sums over the Fermi surface are at 300 K, without spin–orbit coupling. The plasma frequency is Drude's, unscreened. All electrons are taken to have one mean free path λ, which isn't calculated. Correlations that make electrons heavier are left out."], "caution": "The crystal's structure or ground state is in some doubt; see the notes after the results.", "structure": {"cell": {"a": 5.809, "c": 3.735}, "sites": [["Mo", "3f", 0.4141, 0, 0], ["Ni", "3g", 0.7492, 0, 0.5], ["P", "1a", 0, 0, 0], ["P", "2d", "1/3", "2/3", 0.5]], "relaxed_in": "r²SCAN", "starting_structure": "a measured one from the Crystallography Open Database"}, "values": {"plasma_frequency_eV": 2.66, "rms_fermi_velocity_1e5_m_per_s": 1.97, "resistivity_times_mean_free_path_1e-16_ohm_m2": 16.7, "lowest_plasma_frequency_eV": 2.64, "highest_plasma_frequency_eV": 2.7, "resistivity_times_mean_free_path_along_best_axis_1e-16_ohm_m2": 16.3, "resistivity_times_mean_free_path_along_worst_axis_1e-16_ohm_m2": 17.6}, "ground_state": {"method": "r²SCAN", "program": "dft", "energy_above_hull_meV_per_atom": 0, "magnetic_order": "none"}, "notes_on_the_results": {"notes": ["The plasma frequency is 2.64 eV in the ab plane and 2.70 along c, with a root mean square of 2.66.", "The resistivity times λ is 16.3 × 10⁻¹⁶ Ω m² in the ab plane and 17.6 along c, with a harmonic mean of 16.7.", "The remaining notes are on the crystal's structure and ground state.", "Learned potentials relaxed some other structures of this formula and put them higher, and DFT didn't calculate them, so one may still be lower."]}, "run_times": {"this_property": ["r²SCAN single point with band energies, 2 runs (9 atoms, 539 k-points): 15 s (bands at 70 k-points) and 25 s (bands at 190 k-points) on 4 vCPUs (AMD EPYC).", "r²SCAN single point with band energies (9 atoms, 539 k-points, bands at 320 k-points): 19 s on 16 vCPUs (AMD EPYC).", "BoltzTraP2, band interpolation and Boltzmann transport, 2 runs (9 atoms, 6 bands): 4 s (70 irreducible k-points) and 5 s (190 irreducible k-points) on 4 vCPUs (AMD EPYC).", "Together these used 8.3 vCPU-minutes."]}}